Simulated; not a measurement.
{"material": "amorphous Y₀.₆Dy₀.₄O₁.₅ on 4H-SiC", "family": "amorphous insulators on GaN and silicon carbide", "design": {"channel": "4H-SiC", "host": "Y", "guest": "Dy", "share": 0.4, "nitrogen": 0}, "what": "one cell of amorphous Y₀.₆Dy₀.₄O₁.₅", "formula": "Dy16Y24O60", "method": "Quenched from the melt with the learned potential PET-MAD, which also gave the vibrations, and relaxed with its cell in r²SCAN (our DFT code). The gap with vibrations is from one snapshot, so its difference from the gap at rest is noisy. A gap is at Γ. It passes over one filled level for every 20 anions, and up to as many empty ones that are spread over fewer than ten atoms. The optical permittivity is from r²SCAN in VASP.", "check_against_measurements": {"summary": "Barriers for holes were compared with 18 photoemission values from three groups, mostly of simple oxides on GaN. A change of insulator within one group's values was 0.63 eV off, against 1.03 eV for predicting no change, but among the metal oxides alone it was hardly better than predicting no change. Barriers for electrons failed the same check (1.6 eV off, no better than no change), and oxynitrides, the interface's own dipole and the other properties are unchecked.", "properties": {"barrier for holes": {"bar": "missed, with an error in a change of 0.63 eV, where 0.5 was allowed and predicting no change gives 1.03", "least_change_taken_as_resolved": "0.65 eV"}}, "failed": {"barrier for electrons": "an error in a change of 1.63 eV, against a bar of 0.50 and 1.60 for predicting no change"}}, "known_limit": "Against 12 measured cases on GaN and SiC, ten of this method's conduction edges were within about 0.8 eV, as often high as low. MgO's was about 3 eV too low, and that of an oxide of Al and Ti 1.5 eV too high. So a change in the barrier for electrons between insulators was no better than predicting none. Where our DFT code holds a lanthanide's 4f shell in the core, it uses pslibrary's PAW files with an added f projector. That projector was set by agreement with VASP, so a repeat in VASP isn't wholly independent.", "caveats": ["The learned potential treated Dy as Y. DFT has Dy with its 4f shell in the core, so the edges leave out any 4f levels.", "By our own rule, a cell is partly crystallised if its cations' strongest Bragg peak is over half a perfect crystal's. Glassy ones have 0.15 to 0.4 of it, and some lie between.", "The hybrid's gaps of these glasses can miss those of real films by about 2 eV either way. Silica's is 9.9 eV against a measured 8.9 (Afanas'ev and Stesmans, 2000), and MgO's barriers on GaN are 2.3 eV for holes and 0.1 for electrons, against a measured 1.2 and 2.8 (Supardan and colleagues, 2019)."], "quench_ps": 13.8, "partly_crystallised": false, "density_g_cm3": 6.215, "optical_permittivity_zz": 3.778, "gap_ev": {"r2scan": 3.949, "hse06": 4.931, "dielectric_dependent_pbe0": 5.794, "dielectric_dependent_pbe0_with_vibrations": 5.508}, "cations": {"Dy": {"anions_around": 6.0, "median_bond_angstrom": 2.267}, "Y": {"anions_around": 6.167, "median_bond_angstrom": 2.292}}, "largest_force_left_ev_angstrom": 0.03, "structure_from_learned_potential": {"lattice_angstrom": [[11.542, 0.0, 0.0], [0.0, 11.542, 0.0], [0.0, 0.0, 11.542]], "sites_fractional": [["Dy", 0.5654, 0.6527, 0.7454], ["Dy", 0.3037, 0.6485, 0.6253], ["Dy", 0.2814, 0.0725, 0.6947], ["Y", 0.5079, 0.723, 0.4027], ["Y", 0.2676, 0.7221, 0.8961], ["O", 0.9246, 0.4422, 0.633], ["O", 0.8321, 0.9385, 0.2825], ["Dy", 0.457, 0.6972, 0.1081], ["O", 0.8228, 0.6834, 0.3365], ["O", 0.7931, 0.1727, 0.1208], ["O", 0.6381, 0.6279, 0.1319], ["O", 0.2308, 0.3342, 0.9098], ["O", 0.401, 0.822, 0.2481], ["Dy", 0.7343, 0.9735, 0.4705], ["O", 0.9256, 0.9067, 0.8192], ["O", 0.187, 0.0997, 0.8618], ["O", 0.8298, 0.4385, 0.4074], ["O", 0.132, 0.575, 0.9365], ["Y", 0.5861, 0.4786, 0.002], ["O", 0.4015, 0.0017, 0.5566], ["Y", 0.5677, 0.4433, 0.5388], ["O", 0.3268, 0.6707, 0.4438], ["Dy", 0.1698, 0.1603, 0.2494], ["O", 0.1419, 0.9626, 0.633], ["Y", 0.4272, 0.1616, 0.4673], ["O", 0.2672, 0.6694, 0.0954], ["Y", 0.365, 0.4048, 0.794], ["Y", 0.8418, 0.2853, 0.5314], ["O", 0.0199, 0.2475, 0.1758], ["O", 0.8801, 0.4583, 0.1526], ["O", 0.9116, 0.9276, 0.5313], ["O", 0.492, 0.1555, 0.2968], ["O", 0.5666, 0.7572, 0.5722], ["Y", 0.3204, 0.1744, 0.9907], ["O", 0.4797, 0.0837, 0.0616], ["Y", 0.8938, 0.3111, 0.0307], ["Y", 0.7275, 0.5105, 0.2577], ["Y", 0.0609, 0.9977, 0.9505], ["O", 0.3832, 0.8399, 0.997], ["O", 0.6684, 0.0923, 0.8878], ["Y", 0.5367, 0.9425, 0.9396], ["O", 0.4175, 0.3565, 0.4407], ["O", 0.6629, 0.0375, 0.6427], ["O", 0.4401, 0.0399, 0.8011], ["O", 0.6408, 0.8273, 0.8172], ["Dy", 0.0563, 0.5395, 0.7634], ["Dy", 0.8212, 0.0577, 0.7757], ["Y", 0.7835, 0.4419, 0.7731], ["O", 0.0576, 0.0204, 0.333], ["O", 0.5771, 0.5445, 0.3792], ["Y", 0.4523, 0.3518, 0.2511], ["O", 0.1245, 0.8241, 0.9886], ["O", 0.9097, 0.6665, 0.7306], ["Dy", 0.5125, 0.9778, 0.2282], ["O", 0.116, 0.5187, 0.1954], ["O", 0.9466, 0.1459, 0.9082], ["O", 0.2005, 0.0449, 0.0992], ["O", 0.4275, 0.565, 0.9028], ["O", 0.096, 0.7673, 0.2392], ["Y", 0.5161, 0.9084, 0.6662], ["Y", 0.5642, 0.1907, 0.7564], ["Y", 0.7493, 0.7906, 0.1892], ["O", 0.6181, 0.3667, 0.1609], ["O", 0.959, 0.3989, 0.8645], ["O", 0.2188, 0.4731, 0.6791], ["O", 0.8727, 0.7487, 0.0479], ["Dy", 0.8845, 0.1223, 0.2735], ["Y", 0.6318, 0.2057, 0.0428], ["Y", 0.0572, 0.0921, 0.5209], ["Y", 0.8606, 0.591, 0.5256], ["O", 0.4232, 0.5004, 0.136], ["O", 0.1583, 0.7065, 0.7323], ["O", 0.484, 0.2954, 0.9095], ["O", 0.4508, 0.5239, 0.6571], ["O", 0.4057, 0.2524, 0.6601], ["O", 0.1303, 0.46, 0.4231], ["O", 0.6941, 0.5833, 0.8725], ["O", 0.6045, 0.8701, 0.1006], ["O", 0.1601, 0.215, 0.6399], ["Dy", 0.2484, 0.469, 0.0648], ["Dy", 0.2384, 0.8585, 0.1426], ["Dy", 0.2346, 0.3494, 0.5266], ["Y", 0.9737, 0.8436, 0.3635], ["O", 0.7624, 0.1466, 0.4184], ["O", 0.3975, 0.7636, 0.7445], ["O", 0.6783, 0.315, 0.6524], ["O", 0.9263, 0.1672, 0.6604], ["O", 0.6135, 0.8798, 0.3547], ["O", 0.2441, 0.1778, 0.4247], ["Dy", 0.9963, 0.3998, 0.2959], ["Dy", 0.8083, 0.7492, 0.8715], ["O", 0.7215, 0.3463, 0.9348], ["Dy", 0.0223, 0.8209, 0.6604], ["Y", 0.1699, 0.6271, 0.3532], ["Y", 0.064, 0.2488, 0.7976], ["Y", 0.0412, 0.6614, 0.0817], ["O", 0.6994, 0.5555, 0.6285], ["O", 0.2951, 0.2851, 0.1524], ["O", 0.9862, 0.2395, 0.4112], ["O", 0.0351, 0.7037, 0.4896]]}, "structure_after_r2scan": {"lattice_angstrom": [[11.545, -0.397, 0.035], [-0.397, 11.418, -0.113], [0.035, -0.113, 11.555]], "sites_fractional": [["Dy", 0.5816, 0.6667, 0.7274], ["Dy", 0.3042, 0.6335, 0.6093], ["Dy", 0.278, 0.0649, 0.6981], ["Y", 0.5581, 0.6954, 0.4085], ["Y", 0.2617, 0.7193, 0.886], ["O", 0.9213, 0.4517, 0.627], ["O", 0.8366, 0.9291, 0.285], ["Dy", 0.4529, 0.7041, 0.1015], ["O", 0.7747, 0.6751, 0.3445], ["O", 0.7806, 0.1865, 0.1324], ["O", 0.6261, 0.623, 0.134], ["O", 0.2295, 0.3242, 0.9092], ["O", 0.384, 0.8271, 0.2367], ["Dy", 0.7367, 0.957, 0.4784], ["O", 0.9226, 0.9063, 0.8196], ["O", 0.1849, 0.0872, 0.8634], ["O", 0.8376, 0.4317, 0.3957], ["O", 0.1322, 0.5665, 0.929], ["Y", 0.5844, 0.4794, 0.9915], ["O", 0.3963, 0.0017, 0.5562], ["Y", 0.5548, 0.4175, 0.5555], ["O", 0.3733, 0.6743, 0.4429], ["Dy", 0.1638, 0.1681, 0.2467], ["O", 0.1394, 0.9587, 0.6227], ["Y", 0.407, 0.1646, 0.4684], ["O", 0.2587, 0.6743, 0.0871], ["Y", 0.361, 0.3946, 0.7866], ["Y", 0.8514, 0.2867, 0.5373], ["O", 0.0128, 0.2545, 0.1866], ["O", 0.8908, 0.4764, 0.1469], ["O", 0.9118, 0.9303, 0.5348], ["O", 0.4911, 0.1588, 0.3076], ["O", 0.6157, 0.7833, 0.5674], ["Y", 0.3208, 0.1728, 0.994], ["O", 0.4737, 0.079, 0.0666], ["Y", 0.8948, 0.3137, 0.03], ["Y", 0.728, 0.4985, 0.2511], ["Y", 0.0516, 0.9903, 0.9546], ["O", 0.381, 0.8395, 0.9847], ["O", 0.6717, 0.0997, 0.8949], ["Y", 0.5397, 0.9452, 0.9378], ["O", 0.3882, 0.3592, 0.4514], ["O", 0.6662, 0.0412, 0.6457], ["O", 0.4439, 0.0354, 0.7974], ["O", 0.6515, 0.8377, 0.8209], ["Dy", 0.055, 0.5365, 0.7557], ["Dy", 0.8174, 0.052, 0.7789], ["Y", 0.788, 0.4534, 0.7741], ["O", 0.0469, 0.0296, 0.3322], ["O", 0.5811, 0.4966, 0.3827], ["Y", 0.4449, 0.3747, 0.2694], ["O", 0.1222, 0.819, 0.9755], ["O", 0.9058, 0.6546, 0.7592], ["Dy", 0.5101, 0.9772, 0.2351], ["O", 0.1235, 0.5114, 0.1795], ["O", 0.946, 0.1421, 0.9189], ["O", 0.189, 0.0491, 0.0989], ["O", 0.4107, 0.5481, 0.9354], ["O", 0.1047, 0.7634, 0.2392], ["Y", 0.5095, 0.9124, 0.6574], ["Y", 0.5748, 0.1908, 0.7599], ["Y", 0.7391, 0.7895, 0.1889], ["O", 0.5959, 0.376, 0.1521], ["O", 0.9574, 0.39, 0.8569], ["O", 0.2145, 0.462, 0.6764], ["O", 0.8751, 0.7523, 0.0589], ["Dy", 0.8799, 0.1172, 0.2699], ["Y", 0.6225, 0.2129, 0.0494], ["Y", 0.0532, 0.0905, 0.5239], ["Y", 0.8467, 0.5884, 0.5138], ["O", 0.3835, 0.5374, 0.2023], ["O", 0.1603, 0.7041, 0.7157], ["O", 0.4819, 0.2955, 0.9095], ["O", 0.452, 0.5249, 0.6659], ["O", 0.4354, 0.2607, 0.6572], ["O", 0.1569, 0.4994, 0.4109], ["O", 0.6831, 0.5886, 0.8657], ["O", 0.5987, 0.8689, 0.0998], ["O", 0.1751, 0.21, 0.6488], ["Dy", 0.2538, 0.4691, 0.0532], ["Dy", 0.2367, 0.8655, 0.1275], ["Dy", 0.201, 0.35, 0.5111], ["Y", 0.9813, 0.8428, 0.3622], ["O", 0.7857, 0.136, 0.4262], ["O", 0.4065, 0.7528, 0.7295], ["O", 0.6906, 0.3166, 0.6565], ["O", 0.9303, 0.168, 0.6666], ["O", 0.6138, 0.8715, 0.3437], ["O", 0.2307, 0.1681, 0.4223], ["Dy", 0.0077, 0.4169, 0.2996], ["Dy", 0.8088, 0.7525, 0.8847], ["O", 0.7233, 0.356, 0.939], ["Dy", 0.0157, 0.8159, 0.6626], ["Y", 0.2441, 0.6311, 0.2975], ["Y", 0.0689, 0.2426, 0.8036], ["Y", 0.0383, 0.6474, 0.0795], ["O", 0.6903, 0.554, 0.6205], ["O", 0.2999, 0.2913, 0.1494], ["O", 0.0228, 0.2713, 0.4361], ["O", 0.9945, 0.7134, 0.5009]]}, "run_times": ["r²SCAN and HSE06 on the channel's crystal in our DFT code (8 atoms): 8 s on 16 vCPUs (Intel Xeon).", "melt, quench and vibrations of the glass with PET-MAD, 6 runs (100 atoms): 1,323 to 1,391 s each on 4 vCPUs (AMD EPYC, Intel Xeon).", "r²SCAN relaxation of the glass in our DFT code, 6 runs (100 atoms): 88 to 778 s each on 16 vCPUs (AMD EPYC, Intel Xeon).", "levels of the glass in our DFT code, once with HSE06 and twice with dielectric-dependent PBE0, 6 runs (100 atoms): 237 to 447 s each on 16 vCPUs (AMD EPYC, Intel Xeon).", "melt and quench of the insulator on the channel with PET-MAD, 10 runs (275 atoms): 742 to 2,177 s each on 16 vCPUs (AMD EPYC, Intel Xeon).", "r²SCAN relaxation of the stack in our DFT code, 10 runs (371 atoms): 262 to 1,004 s each on 16 vCPUs (AMD EPYC, Intel Xeon)."]}